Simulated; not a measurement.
{"formula": "GaBO3", "space_group": "R-3c", "property": "an insulator's quasiparticle gap, as photoemission measures it", "method": {"name": "G₀W₀, starting from the crystal as relaxed in r²SCAN", "program": "dft", "settings": {"start": "HSE06"}, "as_run": ["G₀W₀ from HSE06, by the DFT code, on the structure that r²SCAN relaxed in the DFT code, with the screening's full dependence on frequency and without spin–orbit coupling or phonons."], "by_quantity": ["band gap, least direct gap: G₀W₀ from HSE06"], "in_general": "One step of many-body perturbation theory corrects a starting functional's band edges for screened exchange and correlation. Excitons, phonons and spin–orbit coupling, which usually lower absorption edges, are left out. Started from r²SCAN it averaged 0.1 eV above 24 simple solids' measured gaps, and started from HSE06 0.3, scattering by 0.2. From r²SCAN, shallow filled d levels left gaps too narrow, by 1.4 eV in CuCl and 0.5 in ZnO, probably partly because our basis is incomplete. The DFT code calculates the quasiparticle levels. Our own scripts extrapolate them in plane waves and k-points, interpolate the corrections onto the crystal's denser bands, and for heavy atoms may estimate spin–orbit coupling from its effect in r²SCAN."}, "notes": ["G₀W₀ from HSE06, by the DFT code, on the structure that r²SCAN relaxed in the DFT code, with the screening's full dependence on frequency and without spin–orbit coupling or phonons."], "values": {"band_gap_by_G₀W₀_from_HSE06_in_eV": 7.76, "least_direct_gap_by_G₀W₀_from_HSE06_in_eV": 7.76, "excess_of_the_least_direct_gap_over_the_band_gap_by_G₀W₀_from_HSE06_in_eV": 0}, "structure": {"cell": {"a": 4.572, "c": 14.198}, "sites": [["Ga", "6b", 0, 0, 0], ["B", "6a", 0, 0, 0.25], ["O", "18e", 0.301, 0, 0.25]], "relaxed_in": "r²SCAN", "starting_structure": "a measured one from the Crystallography Open Database"}, "notes_on_the_results": {"notes": ["Band gap by G₀W₀: 7.76 eV, direct, at Γ. Other k-points, in another valley or along a flat band, lie so near an edge in energy that whether the gap is direct is too close to tell. Taken at face value, the valence band is 0.02 eV lower at a point near k = (0.13, 0, 0.33) than at Γ. Here k is in the reciprocal axes of the conventional cell.", "In HSE06, G₀W₀'s two edge states lie 6.26 eV apart. With bare exact exchange in place of HSE06's exchange and correlation they would lie 15.6 eV apart, so screening takes back 7.8 eV. The quasiparticles' weights Z are 0.82 at the top and 0.86 at the bottom.", "Convergence: 64 k-points, with the screening and the empty bands cut off at 100 eV, give an unconverged 7.40 eV. Extrapolating the mesh, from 32 and 64 points, changes that by −0.01 eV. Extrapolating the basis, by runs with harder PAW files and cutoffs of up to 400 eV on a coarser mesh, from r²SCAN, and by a remainder that is fitted to higher cutoffs in small cells, changes it by +0.37 eV. The numerical error is about ±0.06 eV, mostly from the basis.", "Spin–orbit coupling changes r²SCAN's gap by under 0.02 eV."], "on_the_method": {"caveats": ["The numerical error is about ±0.06 eV, mostly from the basis."], "uncertainty_of_the_calculation": {"band gap": "0.06 eV"}}}, "run_times": {"this_calculation": ["G₀W₀@HSE06 quasiparticle energies with their ground state, 2 runs (10 atoms, 229 bands, 100 eV screening cutoff): 34 s (32 k-points) and 52 s (4×4×4 k-mesh) on 4 vCPUs (Intel Xeon).", "G₀W₀@r²SCAN quasiparticle energies with their ground state, 3 runs (10 atoms, 2×2×2 k-mesh): from 11 s (229 bands, 100 eV screening cutoff) to 29 s (858 bands, 260 eV screening cutoff) on 4 vCPUs (Intel Xeon), summing to 60 s.", "G₀W₀@r²SCAN quasiparticle energies with their ground state (10 atoms, 2×2×2 k-mesh, 1,599 bands, 400 eV screening cutoff): 32 s on 16 vCPUs (Intel Xeon).", "r²SCAN single point with band energies (10 atoms, 100 k-points, bands at 9 k-points): 5 s on 4 vCPUs (Intel Xeon).", "r²SCAN+SOC single point with band energies (10 atoms, 100 k-points, with a search for the band edges over many further k-points): 8 s on 16 vCPUs (Intel Xeon).", "Together these used 21 vCPU-minutes."]}}